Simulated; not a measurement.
{"formula": "Fe3PdP4", "space_group": "Pm", "property": "electric field gradients and quadrupole couplings", "method": {"name": "r²SCAN", "program": "dft", "known_error": "In our tests on 74 crystals, none a known magnet or with a U, 83 quadrupole couplings lay typically 10% from the measured ones, but small ones can be far off, and in four salts with nearly degenerate d orbitals Fe's Mössbauer splittings were mostly 1.6 to 3 times too large."}, "notes": ["The gradients are for atoms at rest. Vzz is the tensor's principal value of largest size. A site's number counts its element's sites in the structure's order.", "The gradients are those of the magnetic state, whose order, uneven filling of the orbitals or slight distortion can give a site a gradient or an asymmetry that the structure's symmetry forbids. Where it makes a site's atoms differ, the largest is given.", "The remaining notes are on the crystal's structure and ground state.", "r²SCAN puts the magnetic metals Cr, Fe and Co too low in energy beside many of their compounds, so one that has been made can seem unstable, most of all where that element is among its competing phases.", "r²SCAN can give a metal moments that are too large, or that the real one lacks, and can choose the wrong order."], "caution": "Some of these results are doubtful; see the notes after them.", "structure": {"cell": {"a": 5.165, "b": 3.283, "c": 5.719, "beta": 91.09}, "sites": [["Fe", "1a", 0, 0, 0], ["Fe", "1a", 0.4955, 0, 0.9188], ["Fe", "1b", 0.4994, 0.5, 0.5213], ["Pd", "1b", 0.9986, 0.5, 0.4077], ["P", "1a", 0.3357, 0, 0.2846], ["P", "1a", 0.7795, 0, 0.6512], ["P", "1b", 0.2123, 0.5, 0.8046], ["P", "1b", 0.6717, 0.5, 0.1261]], "relaxed_in": "r²SCAN", "starting_structure": "a guess, made by putting other elements into another crystal's structure, and relaxing or resizing it with learned potentials"}, "values": {"sites": {"Fe1": {"Vzz_1e21_V_per_m2": -4.2, "asymmetry": 0.78, "Vzz_axis": "towards a neighbouring P"}, "Fe2": {"Vzz_1e21_V_per_m2": -1.04, "asymmetry": 0.98}, "Fe3": {"Vzz_1e21_V_per_m2": 3.94, "asymmetry": 0.46, "Vzz_axis": "at 28° to its shortest bond (to P)"}, "Pd": {"Vzz_1e21_V_per_m2": null}, "P1": {"Vzz_1e21_V_per_m2": -5.7, "asymmetry": 0.72}, "P2": {"Vzz_1e21_V_per_m2": -1.58, "asymmetry": 0.44}, "P3": {"Vzz_1e21_V_per_m2": 7.04, "asymmetry": 0.46}, "P4": {"Vzz_1e21_V_per_m2": 5.33, "asymmetry": 0.31}}}, "ground_state": {"method": "r²SCAN", "program": "dft", "energy_above_hull_meV_per_atom": 107, "magnetic_order": "ferromagnetic", "kind_of_order_is_decided_in_this_method": false}, "notes_on_the_results": {"notes": ["In 10²¹ V/m², Vzz comes out as +4.49 (asymmetry 0.69) at Pd. That isn't given as a value, since it's what is left of large parts that cancel, on which our codes have disagreed.", "By Löwdin's projections, Fe1's d orbitals hold 7.04 electrons, and dxy + dx²−y² − (dxz + dyz)/2 − dz² is −0.12, with z along the axis of Vzz; Fe2's d orbitals hold 7.14 electrons, and dxy + dx²−y² − (dxz + dyz)/2 − dz² is −0.11, with z along the axis of Vzz; Fe3's d orbitals hold 7.12 electrons, and dxy + dx²−y² − (dxz + dyz)/2 − dz² is +0.14, with z along the axis of Vzz. These counts move charge from anions to cations, so they compare only between sites with like neighbours, and to about 0.03 electron. A positive imbalance makes Vzz more positive, but uneven p orbitals, which aren't counted, often outweigh it.", "At P1, P2, P3 and P4, a coarser mesh of k-points may change the gradient by up to a quarter, or by 0.04 × 10²¹ V/m² where it is small.", "Where the asymmetry is near 1, Vzz's sign and axis say little.", "The remaining notes are on the crystal's structure and ground state.", "The magnetic order is undecided, since the lowest states are too close to rank with confidence."]}, "run_times": {"this_property": ["r²SCAN single point with electric field gradients, 2 runs (8 atoms, spin-polarised): 2.6 min (1,848 k-points) and 2.9 min (4,032 k-points) on 16 vCPUs (AMD EPYC).", "r²SCAN single point (8 atoms, 960 k-points, spin-polarised): 89 s on 16 vCPUs (AMD EPYC).", "Together these used 1.9 vCPU-hours."]}}